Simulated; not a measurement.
{"formula": "TlMnScS3", "space_group": "Cmcm", "property": "relaxed structure and formation energy", "method": {"name": "r²SCAN", "program": "our DFT code", "known_error": "On compounds other than oxides and halides in our tests, it missed measured formation enthalpies by 0.06 eV per atom and volumes by 1.6% on average. Its competing phases and elements may have used any of our builds. Put on one zero, their energies agreed within 0.13 meV per atom in nine of ten, but about one magnetic run in fifty ended in another state."}, "notes": ["A learned potential took the relaxation's first steps, and DFT finished it. No distortion of lower symmetry was looked for, except any that an order of spins or orbitals brings, so the crystal may be unstable against one.", "The values with spin–orbit coupling rest on a further run, with no atom moved and the spins started along c. All the others leave it out. In our tests on six compounds, our DFT code and VASP differed by 0.01 eV per atom on average in the coupling's effect on the formation energy.", "The hull is built from a list of measured and predicted phases of these elements, in the same method. Most of those were relaxed by a learned potential and then loosely by DFT, which in a few left the potential's cell as it was.", "In our tests the cohesive energies of 22 transition metals missed by 0.4 eV per atom on average, and a compound carries its elements' errors in proportion.", "Without spin–orbit coupling, which lowers free atoms of Tl, Pb, Bi and Po, the cohesive energy is too high.", "A label such as S1 counts that element's sites, in the structure's order.", "Our list of phases has no other structure of this formula, so none was compared.", "Its gap is called direct or indirect in the zone of the magnetic cell, which is twice as large as the crystal's primitive cell and folds its bands.", "r²SCAN can choose the wrong magnetic order, or give one to a crystal that really has none."], "caution": "Some of these results are doubtful; see the notes after them.", "values": {"formation_energy_eV_per_atom": -1.393, "energy_above_hull_meV_per_atom": 43, "cohesive_energy_eV_per_atom": 4.43, "band_gap_eV": 1.48, "gap_is_direct": false, "least_direct_gap_eV": 1.54, "density_g_per_cm3": 4.84, "volume_Å3_per_atom": 22.91, "magnetic_order": "antiferromagnetic", "kind_of_order_is_decided_in_this_method": true, "net_moment_μB_per_formula_unit": 0.0, "formation_energy_with_spin_orbit_eV_per_atom": -1.365, "band_gap_with_spin_orbit_eV": 1.47, "dimensions_of_bonding": 3, "is_polar": false, "nearest_neighbours_Å": {"Mn–S": 2.33, "Sc–S": 2.61, "Tl–S": 3.22}, "neighbours": {"Tl": "8 S (2 at 3.22, 2 at 3.43 and 4 at 3.46 Å) and 2 Mn at 3.59 Å", "Mn": "4 S (2 at 2.33 and 2 at 2.38 Å), 4 Sc at 3.26 Å and 2 Tl at 3.59 Å [MnS₄ tetrahedron, angles 105 to 127°]", "Sc": "6 S (4 at 2.61 and 2 at 2.66 Å) and 4 Mn at 3.26 Å [ScS₆ octahedron, angles 86 to 94°]", "S1": "2 Mn at 2.38 Å (106° apart), 2 Sc at 2.66 Å and 2 Tl at 3.22 Å", "S2": "1 Mn at 2.33 Å, 2 Sc at 2.61 Å and 3 Tl (1 at 3.43 and 2 at 3.46 Å)"}, "shortest_distances_of_other_pairs_Å": {"Tl–Tl": 3.81, "Mn–Mn": 3.81, "Sc–Sc": 3.81}, "lowest_mixture_of_other_formulas": [{"formula": "TlScS2", "space_group": "P6_3/mmc", "share_of_atoms": 0.667, "formation_energy_eV_per_atom": -1.594, "structure_is_from": "the Materials Project"}, {"formula": "MnS", "space_group": "F-43m", "share_of_atoms": 0.333, "formation_energy_eV_per_atom": -1.12, "structure_is_from": "the Materials Project"}], "energy_above_that_mixture_meV_per_atom": 43}, "structure": {"cell": {"a": 3.812, "b": 14.134, "c": 10.205}, "sites": [["Tl", "4c", 0, 0.2634, 0.25], ["Mn", "4c", 0, 0.5486, 0.25], ["Sc", "4a", 0, 0, 0], ["S", "4c", 0, 0.9475, 0.25], ["S", "8f", 0, 0.3783, 0.5459]], "relaxed_in": "r²SCAN", "before_relaxation": {"source": "a calculated one from the Alexandria database", "space_group": "Cmcm", "cell": {"a": 3.842, "b": 14.261, "c": 10.195}, "sites": [["Tl", "4c", 0, 0.2604, 0.25], ["Mn", "4c", 0, 0.5474, 0.25], ["Sc", "4a", 0, 0, 0], ["S", "4c", 0, 0.9455, 0.25], ["S", "8f", 0, 0.3794, 0.5471]]}}, "notes_on_the_results": {"notes": ["Through its 8 S, Tl shares faces with 2 Tl, edges with 4 Tl, 3 Mn and 6 Sc, and corners with 4 Mn and 4 Sc. Through its 4 S, Mn shares edges with 3 Tl and 4 Sc, and corners with 4 Tl and 2 Mn (Mn–S–Mn 106°). Through its 6 S, Sc shares edges with 6 Tl, 4 Mn and 2 Sc, and corners with 4 Tl and 2 Sc (Sc–S–Sc 148°).", "The formation energy is relative to hcp Tl, antiferromagnetic δ-Mn (lower in r²SCAN than its usual form), hcp Sc (ferromagnetic in r²SCAN, unlike the real metal; the moments lower that metal by about 40 meV per Sc atom) and orthorhombic S₈.", "The MnS in the mixture lies 45 meV per atom below its usual form, which is in space group Fm-3m (COD 9008675).", "Without a U, the gap in r²SCAN of a compound with moments on an open d shell can be several times too narrow."]}, "run_times": {"relaxation_and_ground_state": ["The learned potential PET-OMat, first guess at the structure, which DFT may not use (12 atoms): 10 s on 4 vCPUs (AMD EPYC).", "Our DFT code, r²SCAN single point, 4 runs (12 atoms, spin-polarised): from 20 s to 30 s (both of those: 80 k-points, light settings) on 4 vCPUs (Intel Xeon), summing to 1.8 min.", "Our DFT code, r²SCAN single point, 8 runs (spin-polarised): from 12 s (24 atoms, 40 k-points, light settings) to 21 s (12 atoms, 192 k-points) on 16 vCPUs (Intel Xeon), summing to 2.2 min.", "Our DFT code, r²SCAN relaxation, 4 runs (spin-polarised): from 12 s (12 atoms, 144 k-points, 2 steps) to 41 s (24 atoms, 72 k-points, 2 steps) on 16 vCPUs, summing to 85 s.", "Our DFT code, r²SCAN single point with band energies, 4 runs (24 atoms, spin-polarised): from 13 s (12 k-points, bands at 14 k-points) to 95 s (72 k-points, bands at 70 k-points) on 16 vCPUs (Intel Xeon), summing to 3.4 min.", "Our DFT code, r²SCAN+SOC single point with band energies (24 atoms, 12 k-points, bands at 14 k-points): 41 s on 16 vCPUs (Intel Xeon).", "Together these used 2.2 vCPU-hours."]}}